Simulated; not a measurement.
{"formula": "Ta2W4Mo", "space_group": "R-3m", "property": "plasma frequency and Fermi velocity", "method": {"name": "r²SCAN", "program": "The DFT code and BoltzTraP2 26.3.1", "known_error": "In our tests on 28 metals, its plasma frequencies missed the measured ones by 13% in the median and were mostly too high, most of all in the magnets Fe and FeSn, at 1.7 and 2.6 times the measured."}, "notes": ["BoltzTraP2 interpolated the bands from 3806 irreducible k-points. The sums over the Fermi surface are at 300 K, without spin–orbit coupling. The plasma frequency is Drude's, unscreened. All electrons are taken to have one mean free path λ, which isn't calculated. Correlations that make electrons heavier are left out."], "structure": {"cell": {"a": 4.506, "c": 19.544}, "sites": [["Ta", "6c", 0, 0, 0.2864], ["W", "6c", 0, 0, 0.1413], ["W", "6c", 0, 0, 0.4314], ["Mo", "3a", 0, 0, 0]], "relaxed_in": "r²SCAN", "starting_structure": "a calculated one from the Alexandria database"}, "values": {"plasma_frequency_eV": 6.04, "rms_fermi_velocity_1e5_m_per_s": 7.85, "resistivity_times_mean_free_path_1e-16_ohm_m2": 11.3, "lowest_plasma_frequency_eV": 5.35, "highest_plasma_frequency_eV": 6.36, "resistivity_times_mean_free_path_along_best_axis_1e-16_ohm_m2": 10.6, "resistivity_times_mean_free_path_along_worst_axis_1e-16_ohm_m2": 12.9}, "ground_state": {"method": "r²SCAN", "program": "dft", "energy_above_hull_meV_per_atom": 0, "magnetic_order": "none"}, "notes_on_the_results": {"notes": ["The plasma frequency is 6.36 eV in the ab plane and 5.35 along c, with a root mean square of 6.04. On their own k-mesh, these sums have 0.37 states per eV and atom at the Fermi level.", "The resistivity times λ is 10.6 × 10⁻¹⁶ Ω m² in the ab plane and 12.9 along c, with a harmonic mean of 11.3."]}, "run_times": {"this_property": ["r²SCAN single point with band energies, 2 runs (7 atoms, 392 k-points): 11 s (bands at 80 k-points) and 23 s (bands at 213 k-points) on 4 vCPUs (AMD EPYC).", "r²SCAN single point with band energies, 9 runs (7 atoms, 392 k-points): from 9 s (bands at 512 k-points) to 21 s (bands at 1,513 k-points) on 16 vCPUs (AMD EPYC), summing to 1.9 min.", "BoltzTraP2, band interpolation and Boltzmann transport, 4 runs (7 atoms, 4 bands): from 11 s (80 irreducible k-points) to 22 s (1,513 irreducible k-points) on 4 vCPUs (Intel Xeon), summing to 58 s.", "BoltzTraP2, band interpolation and Boltzmann transport (7 atoms, 4 bands, 3,806 irreducible k-points): 53 s on 32 vCPUs (AMD EPYC).", "Together these used 66 vCPU-minutes."]}}